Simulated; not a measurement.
{"material": "amorphous SiO₂/largely crystalline HfO₂ with an oxide layer of 50% La and 50% Na", "family": "dipole layers between amorphous silica and largely crystalline hafnia", "design": {"dopant": "Na", "codopant": "La", "share": 50}, "added_cations_1e14_per_cm2": {"La": 3.63, "Na": 3.63}, "method": "Learned potentials made this structure. NEP89 quenched the two films, and PET-MAD relaxed them, and then, with every mass set to 25 u, melted the middle of the stack at 5000 K, held it at 3200 K for 4.5 ps, cooled it to 1400 K in 9 ps and then to 100 K, and relaxed it. r²SCAN at 500 eV (PAW, Γ point, dipole correction) then relaxed it for up to 12 steps, towards 0.12 eV/Å. Atoms tagged 0 stayed where the potentials put them, and those tagged 2 moved as one body. The undoped stacks' and crystalline oxides' values were calculated beforehand in the DFT code, with the same PAW files. A threshold shift is the vacuum step of a blank, which is the same stack with a layer of HfO₂, less this stack's.", "check_against_measurements": "This method missed its check: for six elements, differences between mean shifts were 0.32 V off, where 0.25 was allowed and predicting no change gives 0.44. That supports a large change's direction, and not its size. The other quantities are unchecked. No measured shift was compared for Na.", "limits": "There is no silicon channel, gate metal or fixed charge, and the layer was put at the interface by hand. The potentials have no explicit long-range electrostatics. PET-MAD's energies favour large dipoles more than r²SCAN's do, so it probably exaggerates differences between layers. The slab's free faces can set its gap. The melt's height is fixed by an assumed volume for each oxide, which the added thickness mostly repeats.", "note": "This is one small glass. Its step scatters from glass to glass by 0.6 to 1.2 V, depending on the layer, so only the mean of many is a prediction. A state's shares are as the DFT code divides it among the atoms, and another division would give other shares.", "zero_of_the_shifts": "The blank only adds HfO₂ to HfO₂, which should shift nothing, yet its vacuum step lies 0.26 ± 0.05 V from that of the stack with no layer, for an unknown cause. So the zero of these shifts is unsure by about that much, and those from the blank were mostly more negative than the measured ones.", "threshold_shift_of_all_cells_V": {"mean": -1.167, "standard_error": 0.083, "cells": 125, "mean_from_the_stack_with_no_layer": -0.897}, "r2SCAN": {"vacuum_step_hafnia_less_silica_eV": 0.658, "slab_gap_eV": 3.517, "highest_filled_state_shares": {"O": 0.96, "Si": 0.0, "Hf": 0.04, "La": 0.0, "Na": 0.0}, "lowest_empty_state_shares": {"O": 0.66, "Si": 0.18, "Hf": 0.03, "La": 0.04, "Na": 0.09}, "threshold_shift_V": -2.564, "largest_force_left_eV_per_angstrom": 0.038, "dopants": {"La": {"effective_coordination_number": 4.32, "oxygen_bond_angstrom": 2.365, "share_of_its_oxygens_on_Si": 0.24, "share_of_its_oxygens_on_Hf": 0.76}, "Na": {"effective_coordination_number": 3.83, "oxygen_bond_angstrom": 2.432, "share_of_its_oxygens_on_Si": 0.67, "share_of_its_oxygens_on_Hf": 0.33}}, "Si_O_Si_bridges": 42, "oxygens_on_one_Si": 12, "O_O_bonds": 0}, "structure_from_the_learned_potentials": {"cell_angstrom": [10.5, 10.5, 29.0], "elements": "O O O O O Si O Si O O O O Si O Si O Si O Si O O O O Si O Si Si Si O Si O O O Si O Si Si O Si Si O O Si O O Si O Si O O O O O O O Si Si O O O O Si O O O O O O Si O O Si O Hf O O O O Hf Hf O O Hf O O Hf O O Hf O Hf O O O O O Hf O Hf O O O O O O O Hf O O O Hf Hf Hf O O Hf O Hf Hf O O O Hf Hf Hf O O O O O O Hf Hf Hf O O Hf O O O O O O Hf O La La O Na La O O Na O Na O Na O La O", "tags": "0001011101010110011000000001011011100000001011011100110001011111101111011222212112112211212122221211222212212112211212122211112221121112111112121111111111111111", "positions_angstrom": [[1.98, 3.914, 8.014], [7.871, 2.614, 8.132], [5.545, 5.747, 6.636], [6.651, 5.087, 12.33], [4.013, 0.08, 6.056], [2.704, 2.693, 13.076], [3.26, 4.802, 10.545], [1.928, 5.108, 11.385], [9.98, 6.447, 5.255], [9.915, 1.23, 12.799], [4.756, 4.007, 8.404], [5.393, 0.596, 10.504], [0.583, 4.335, 8.744], [7.777, 6.767, 10.604], [4.807, 9.73, 9.852], [0.914, 9.46, 8.994], [7.845, 2.907, 6.517], [6.071, 10.079, 15.172], [1.999, 0.005, 9.621], [8.814, 4.104, 5.996], [8.344, 1.584, 5.682], [6.611, 7.559, 8.313], [1.002, 4.284, 5.601], [5.262, 9.753, 6.672], [1.362, 9.98, 6.48], [8.335, 0.04, 6.204], [10.143, 5.045, 6.095], [9.967, 0.616, 11.315], [5.351, 8.254, 6.049], [1.572, 5.596, 16.407], [1.03, 0.808, 10.647], [2.798, 0.661, 8.308], [9.31, 5.532, 12.412], [5.886, 6.025, 13.475], [1.706, 3.804, 12.367], [9.176, 7.733, 5.893], [5.084, 4.227, 6.834], [10.095, 8.07, 7.19], [2.203, 3.553, 6.426], [0.196, 9.522, 7.545], [6.27, 3.27, 6.266], [4.989, 9.603, 8.259], [5.037, 1.853, 11.479], [9.394, 0.018, 7.459], [8.844, 1.504, 10.436], [4.698, 4.486, 9.924], [2.123, 1.965, 6.121], [2.859, 6.682, 13.774], [9.403, 9.612, 11.305], [5.686, 8.511, 10.532], [6.756, 10.362, 6.543], [8.835, 9.25, 5.275], [4.25, 5.967, 13.283], [6.409, 7.53, 13.581], [10.26, 2.956, 8.917], [2.582, 0.539, 6.709], [6.294, 7.138, 6.766], [3.233, 9.677, 10.314], [7.734, 7.048, 6.085], [1.706, 6.036, 14.785], [8.237, 4.114, 10.356], [8.066, 5.34, 11.474], [6.18, 5.142, 14.818], [1.986, 6.471, 12.306], [5.331, 3.25, 10.739], [10.331, 5.324, 7.697], [5.444, 5.904, 9.997], [0.802, 5.154, 10.168], [8.738, 2.801, 9.499], [0.046, 5.38, 16.978], [3.7, 4.014, 6.018], [6.387, 7.184, 9.86], [5.444, 2.271, 20.182], [1.86, 7.306, 22.218], [5.358, 0.623, 23.745], [0.11, 0.937, 21.919], [5.357, 3.43, 23.683], [1.988, 2.226, 20.001], [8.861, 2.056, 22.213], [6.794, 0.997, 16.424], [8.766, 0.558, 16.786], [1.858, 0.624, 23.741], [3.889, 3.451, 19.584], [6.781, 10.011, 18.22], [5.362, 8.684, 23.692], [5.361, 7.307, 22.222], [2.11, 9.385, 18.472], [1.777, 7.496, 20.104], [3.611, 9.972, 23.317], [8.679, 4.684, 19.006], [0.112, 9.974, 23.315], [8.824, 9.264, 14.343], [3.61, 0.938, 21.925], [8.86, 5.871, 23.743], [5.355, 5.87, 23.745], [7.114, 8.715, 21.74], [2.059, 0.906, 18.356], [0.11, 6.19, 21.923], [8.602, 0.735, 18.776], [5.286, 7.517, 20.024], [1.858, 5.87, 23.738], [3.61, 6.19, 21.923], [1.856, 3.431, 23.678], [7.109, 6.191, 21.93], [10.239, 8.056, 17.94], [3.603, 3.46, 21.728], [0.107, 4.72, 23.308], [3.038, 0.241, 16.362], [0.11, 8.711, 21.737], [8.852, 2.281, 20.074], [9.106, 6.475, 18.166], [3.606, 4.72, 23.309], [5.359, 2.056, 22.216], [4.325, 7.968, 17.455], [3.342, 8.048, 14.519], [7.111, 9.973, 23.321], [5.439, 4.664, 19.136], [1.859, 2.055, 22.209], [7.06, 8.472, 19.52], [1.863, 8.682, 23.687], [8.858, 3.432, 23.682], [0.105, 3.461, 21.725], [2.516, 8.771, 16.503], [3.035, 2.434, 16.006], [0.262, 8.929, 19.579], [8.728, 9.665, 19.931], [7.108, 3.464, 21.73], [7.11, 0.941, 21.932], [8.862, 8.683, 23.695], [7.369, 7.279, 17.799], [3.455, 1.78, 11.926], [7.108, 4.721, 23.314], [7.023, 3.526, 19.568], [3.431, 6.942, 19.106], [3.608, 2.256, 18.001], [8.865, 0.624, 23.742], [5.987, 3.153, 14.352], [0.157, 0.424, 18.973], [2.674, 5.057, 19.316], [7.579, 2.193, 14.957], [1.15, 1.959, 16.965], [3.618, 8.714, 21.735], [5.148, 2.233, 15.876], [8.861, 7.31, 22.223], [3.866, 3.341, 13.999], [7.467, 9.754, 12.921], [6.033, 7.99, 16.026], [8.83, 7.235, 20.034], [9.963, 3.477, 13.193], [10.357, 0.406, 15.104], [5.952, 1.743, 12.793], [1.938, 1.822, 14.198], [10.036, 7.666, 10.413], [2.466, 4.27, 16.446], [3.925, 10.338, 14.144], [2.212, 6.797, 17.278], [10.162, 7.393, 14.11], [7.158, 2.206, 18.074], [0.317, 3.777, 19.356], [0.93, 8.979, 15.42]]}, "structure_after_r2SCAN": {"cell_angstrom": [10.5, 10.5, 29.0], "elements": "O O O O O Si O Si O O O O Si O Si O Si O Si O O O O Si O Si Si Si O Si O O O Si O Si Si O Si Si O O Si O O Si O Si O O O O O O O Si Si O O O O Si O O O O O O Si O O Si O Hf O O O O Hf Hf O O Hf O O Hf O O Hf O Hf O O O O O Hf O Hf O O O O O O O Hf O O O Hf Hf Hf O O Hf O Hf Hf O O O Hf Hf Hf O O O O O O Hf Hf Hf O O Hf O O O O O O Hf O La La O Na La O O Na O Na O Na O La O", "tags": "0001011101010110011000000001011011100000001011011100110001011111101111011222212112112211212122221211222212212112211212122211112221121112111112121111111111111111", "positions_angstrom": [[1.98, 3.914, 8.014], [7.871, 2.614, 8.132], [5.545, 5.747, 6.636], [6.804, 4.975, 12.351], [4.013, 0.08, 6.056], [2.814, 2.558, 12.907], [3.283, 4.627, 10.509], [1.954, 4.956, 11.336], [9.98, 6.447, 5.255], [9.964, 1.0, 12.783], [4.756, 4.007, 8.404], [5.499, 0.576, 10.383], [0.583, 4.335, 8.744], [7.796, 6.738, 10.616], [4.843, 9.708, 9.844], [0.914, 9.46, 8.994], [7.845, 2.907, 6.517], [6.527, 10.035, 14.909], [2.027, -0.016, 9.612], [8.814, 4.104, 5.996], [8.344, 1.584, 5.682], [6.611, 7.559, 8.313], [1.002, 4.284, 5.601], [5.262, 9.753, 6.672], [1.362, 9.98, 6.48], [8.335, 0.04, 6.204], [10.143, 5.045, 6.095], [10.028, 0.559, 11.239], [5.351, 8.254, 6.049], [1.881, 5.211, 16.134], [1.082, 0.828, 10.621], [2.798, 0.661, 8.308], [9.438, 5.512, 12.337], [5.964, 6.004, 13.377], [1.716, 3.655, 12.311], [9.176, 7.733, 5.893], [5.084, 4.227, 6.834], [10.095, 8.07, 7.19], [2.203, 3.553, 6.426], [0.196, 9.522, 7.545], [6.27, 3.27, 6.266], [4.989, 9.603, 8.259], [5.162, 1.826, 11.363], [9.394, 0.018, 7.459], [8.881, 1.498, 10.444], [4.753, 4.452, 9.93], [2.123, 1.965, 6.121], [3.035, 6.534, 13.52], [9.516, 9.55, 11.089], [5.715, 8.491, 10.531], [6.756, 10.362, 6.543], [8.835, 9.25, 5.275], [4.401, 5.871, 12.921], [6.525, 7.482, 13.441], [10.26, 2.956, 8.917], [2.582, 0.539, 6.709], [6.294, 7.138, 6.766], [3.267, 9.654, 10.3], [7.734, 7.048, 6.085], [2.049, 5.736, 14.562], [8.283, 4.114, 10.311], [8.158, 5.304, 11.447], [6.128, 5.173, 14.759], [2.046, 6.377, 12.148], [5.504, 3.245, 10.678], [10.331, 5.324, 7.697], [5.443, 5.898, 10.01], [0.821, 5.118, 10.154], [8.754, 2.781, 9.494], [0.328, 4.94, 16.528], [3.7, 4.014, 6.018], [6.41, 7.159, 9.862], [5.845, 1.611, 19.916], [2.274, 6.6, 21.955], [5.771, -0.083, 23.483], [0.523, 0.231, 21.656], [5.77, 2.724, 23.421], [2.4, 1.552, 19.763], [9.274, 1.35, 21.95], [7.275, 1.08, 15.926], [9.072, 0.235, 16.358], [2.271, -0.082, 23.478], [4.327, 2.87, 19.352], [7.25, 9.251, 18.006], [5.775, 7.978, 23.429], [5.774, 6.602, 21.959], [2.558, 8.842, 18.276], [2.166, 6.879, 19.841], [4.024, 9.266, 23.054], [9.105, 3.99, 18.7], [0.525, 9.268, 23.052], [9.152, 8.832, 14.076], [4.023, 0.232, 21.663], [9.274, 5.165, 23.48], [5.769, 5.164, 23.482], [7.527, 8.009, 21.478], [2.43, 0.35, 18.093], [0.523, 5.484, 21.66], [8.918, 0.049, 18.418], [5.695, 6.855, 19.741], [2.272, 5.164, 23.476], [4.023, 5.485, 21.66], [2.27, 2.725, 23.415], [7.523, 5.485, 21.667], [10.59, 7.431, 17.764], [4.017, 2.754, 21.465], [0.521, 4.014, 23.045], [3.188, -0.186, 16.067], [0.523, 8.005, 21.474], [9.212, 1.545, 19.777], [9.467, 5.827, 17.914], [4.019, 4.014, 23.046], [5.772, 1.35, 21.954], [4.695, 7.52, 17.111], [3.519, 7.906, 14.208], [7.524, 9.268, 23.058], [5.909, 4.011, 18.904], [2.272, 1.349, 21.947], [7.509, 7.772, 19.347], [2.276, 7.976, 23.424], [9.272, 2.726, 23.419], [0.518, 2.756, 21.462], [2.871, 8.286, 16.264], [3.291, 2.079, 15.828], [0.673, 8.348, 19.335], [9.178, 9.042, 19.684], [7.521, 2.759, 21.468], [7.523, 0.235, 21.669], [9.275, 7.977, 23.432], [7.756, 6.616, 17.532], [3.554, 1.763, 11.672], [7.521, 4.015, 23.051], [7.444, 2.875, 19.365], [3.813, 6.412, 18.826], [3.972, 1.74, 17.725], [9.278, -0.082, 23.48], [6.062, 3.214, 14.119], [0.492, -0.207, 18.496], [3.162, 4.497, 19.018], [7.849, 2.511, 14.671], [1.473, 1.642, 16.879], [4.032, 8.008, 21.473], [5.406, 2.068, 15.568], [9.274, 6.604, 21.96], [3.991, 3.266, 13.754], [7.729, 9.512, 12.758], [6.59, 7.918, 16.0], [9.179, 6.525, 19.799], [9.776, 3.232, 13.393], [10.812, -0.114, 14.886], [6.058, 1.682, 12.677], [2.198, 1.537, 13.998], [10.277, 7.457, 10.828], [2.776, 3.898, 16.2], [4.364, 10.08, 14.001], [2.534, 6.343, 17.073], [10.32, 6.888, 14.211], [7.47, 1.588, 17.827], [0.695, 3.055, 19.056], [1.15, 8.406, 15.368]]}, "run_times": ["melt and quench of 2 cells with the learned potential PET-MAD, 64 runs (160 atoms): 2,275 to 6,032 s each on 4 vCPUs (AMD EPYC, Intel Xeon).", "r²SCAN relaxation, 125 runs (160 atoms): 146 to 963 s each on 16 vCPUs (AMD EPYC, Intel Xeon).", "HSE06 single point, 4 runs (160 atoms): 442 to 851 s each on 16 vCPUs (AMD EPYC, Intel Xeon)."]}